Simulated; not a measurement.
{"formula": "Rb2Li2RhO4", "space_group": "C2/m", "property": "electric field gradients and quadrupole couplings", "method": {"name": "r²SCAN", "program": "dft", "known_error": "In our tests on 74 crystals, none a known magnet or with a U, 83 quadrupole couplings lay typically 10% from the measured ones, but small ones can be far off, and in four salts with nearly degenerate d orbitals Fe's Mössbauer splittings were mostly 1.6 to 3 times too large."}, "notes": ["The gradients are for atoms at rest. Vzz is the tensor's principal value of largest size. A coupling is the size of eQVzz/h, for the isotope's tabulated quadrupole moment Q (Stone, IAEA, INDC(NDS)-0833, 2021). A site's number counts its element's sites in the structure's order.", "The gradients are those of the magnetic state, whose order, uneven filling of the orbitals or slight distortion can give a site a gradient or an asymmetry that the structure's symmetry forbids. Where it makes a site's atoms differ, the largest is given. An NQR line leaves out the hyperfine field of that order, which would split it.", "The remaining notes are on the crystal's structure and ground state.", "r²SCAN can choose the wrong magnetic order, or give one to a crystal that really has none."], "caution": "Some of these results are doubtful; see the notes after them.", "values": {"sites": {"Rb": {"Vzz_1e21_V_per_m2": -8.29, "asymmetry": 0.16, "isotope": "87Rb", "quadrupole_coupling_size_MHz": 26.8, "highest_NQR_line_MHz": 13.4}, "Li": {"Vzz_1e21_V_per_m2": -0.23, "asymmetry": 0.34, "Vzz_axis": "along b", "isotope": "7Li", "quadrupole_coupling_size_MHz": 0.225, "highest_NQR_line_MHz": 0.115}, "Rh": {"Vzz_1e21_V_per_m2": -10.6, "asymmetry": 0.88}, "O1": {"Vzz_1e21_V_per_m2": 9.78, "asymmetry": 0.53, "isotope": "17O", "quadrupole_coupling_size_MHz": 6.05, "highest_NQR_line_MHz": 1.73}, "O2": {"Vzz_1e21_V_per_m2": -8.19, "asymmetry": 0.91, "isotope": "17O", "quadrupole_coupling_size_MHz": 5.07, "highest_NQR_line_MHz": 1.36}}}, "structure": {"cell": {"a": 11.933, "b": 3.285, "c": 6.171, "beta": 107.82}, "sites": [["Rb", "4i", 0.1381, 0, 0.5571], ["Li", "4i", 0.3246, 0, 0.0048], ["Rh", "2a", 0, 0, 0], ["O", "4i", 0.1794, 0, 0.1304], ["O", "4i", 0.4851, 0, 0.1952]], "relaxed_in": "r²SCAN", "starting_structure": "a calculated one from the Alexandria database"}, "ground_state": {"method": "r²SCAN", "program": "dft", "energy_above_hull_meV_per_atom": 5, "magnetic_order": "ferromagnetic", "kind_of_order_is_decided_in_this_method": false}, "notes_on_the_results": {"notes": ["Where the asymmetry is near 1, Vzz's sign and axis say little.", "The remaining notes are on the crystal's structure and ground state.", "The magnetic order is undecided, since an order that lay near or below parallel spins in rougher runs has no final run on this structure.", "A distortion to a lower symmetry strains the crystal by up to 0.8% and shifts atoms by up to 0.02 Å, which is averaged out in the structure that is given.", "Without a U, the gap in r²SCAN of a compound with moments on an open d shell can be several times too narrow.", "The ground state leaves out spin–orbit coupling, which is strong on Rh, and can change or remove the moments, and with them the order and any gap."]}, "run_times": {"this_property": ["r²SCAN single point with electric field gradients (36 atoms, 120 k-points, spin-polarised): 2.3 min on 16 vCPUs (Intel Xeon)."]}}